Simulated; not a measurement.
{"formula": "Cu3NbTeSe3", "space_group": "R3m", "property": "electronic permittivity and Born charges", "method": {"name": "HSE06 perturbation theory, with the ions held, on the structure from r²SCAN", "program": "dft", "known_error": "In our tests of HSE06 on 19 crystals without moments, the electronic permittivity was typically 2% from the measured one, and at worst 35% too low."}, "notes": ["The indices and the reflectance, at normal incidence, hold well below the gap and above the vibrations, and the polarisability is by Clausius and Mossotti's relation. A single permittivity is a mean over directions, and the single index and the reflectance follow from the mean electronic permittivity. The principal indices are listed lowest first, and the birefringence is their spread.", "Tensors have x along a and y in the plane of a and b, and a Born tensor is that of the atom at its site's listed position, with a row for each direction of the field.", "The structure's stability wasn't tested in HSE06.", "The values leave out spin–orbit coupling.", "The remaining notes are on the crystal's structure and ground state.", "r²SCAN puts Cu's and Ag's filled d levels too high, so such a compound's gap is typically 0.6 to 1.1 eV too narrow, and can close."], "caution": "Some of these results are doubtful; see the notes after them.", "structure": {"cell": {"a": 8.19, "c": 9.767}, "sites": [["Cu", "9b", 0.165, 0.835, 0], ["Nb", "3a", 0, 0, 0.1674], ["Te", "3a", 0, 0, 0.4388], ["Se", "9b", 0.1711, 0.8289, 0.7498]], "relaxed_in": "r²SCAN", "starting_structure": "a calculated one from the Open Quantum Materials Database"}, "values": {"electronic_permittivity": 6.7, "refractive_index": 2.59, "principal_refractive_indices": [2.568, 2.568, 2.63], "birefringence": 0.062, "reflectance_below_the_gap": 0.196, "electronic_polarisability_Å3_per_formula_unit": 29.6, "electronic_permittivity_tensor": [[6.6, 0, 0], [0, 6.6, 0], [0, 0, 6.92]], "born_charges_e": [{"site": "Cu", "mean": 0.29, "tensor": [[0.29, 0.02, 0.02], [0.02, 0.31, -0.01], [0.04, -0.02, 0.27]]}, {"site": "Nb", "mean": 1.78, "tensor": [[1.78, 0, 0], [0, 1.78, 0], [0, 0, 1.77]]}, {"site": "Te", "mean": -0.41, "tensor": [[0.09, 0, 0], [0, 0.09, 0], [0, 0, -1.4]]}, {"site": "Se", "mean": -0.74, "tensor": [[-1.25, 0.58, -0.45], [0.58, -0.59, 0.26], [-0.49, 0.29, -0.39]]}]}, "ground_state": {"method": "r²SCAN", "program": "dft", "energy_above_hull_meV_per_atom": 0, "magnetic_order": "none"}, "notes_on_the_results": {"notes": ["Where the gap without exact exchange is narrow or closed, as it is here, HSE06's electronic permittivity can be far off."]}, "run_times": {"this_property": ["HSE06 single point (8 atoms, 3×3×3 k-mesh): 15 s on 16 vCPUs (AMD EPYC).", "HSE06 DFPT permittivity and Born charges with their ground state (8 atoms, 3×3×3 k-mesh, further k-points of its own for the field's response): 1.8 min on 16 vCPUs (AMD EPYC).", "Together these used 33 vCPU-minutes."]}}